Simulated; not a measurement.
{"formula": "Y6Pd2Ga", "space_group": "Immm", "property": "orbital make-up of the electronic states", "method": {"name": "r²SCAN, with Löwdin's projections of the states", "program": "our DFT code", "known_error": "In our tests on 61 crystals, our DFT code and VASP agreed within 0.05 eV on a centre and 1 point on a share nine times in ten, but another choice of orbitals often changes a share by 10 to 60% of itself, and typically moves a centre by 0.1 eV, or by 0.3 for an early metal's d and 0.7 for a metal's p."}, "notes": ["Our DFT code projects the states on free atoms' orbitals, made orthogonal by Löwdin's method, and our own script averages over energy, so counts and shares are approximate.", "A shell's centre is the mean energy of the middle 80% of its filled states, over all its element's atoms, and its marks are the means around their 10% and 90% points. Its count includes its share of the bonds, so a formally empty shell has one too.", "Energies are from the Fermi level, and states are counted down to −12 eV, or −17 for Y 4d, Ga 4s and Ga 4p. A shell may have gaps between its marks, so its centre is a mean and needn't be a level. Weight in a distant band can pull a mark far out, and the centre too.", "Densities of states are of both spins, and are converged to about 5%, except beside narrow peaks and in dips. Those at the Fermi level are averaged over about 0.1 eV, so beside a steep edge they take in its tail.", "The rest of the states lies in shells that aren't named, such as most elements' outer s, or in no orbital, as between the atoms. Most metals' empty p shells aren't projected on, so their neighbours' counts and shares take in part of that weight.", "The d shell of Y is wide enough to take in part of the neighbours' states, so its weight in the filled states and at the Fermi level can be too high."], "values": {"filled_shells": {"Y 4d": {"electrons_per_atom": 2.0, "centre_eV": -1.57, "lower_mark_eV": -4.1, "upper_mark_eV": -0.2}, "Pd 4d": {"electrons_per_atom": 9.2, "centre_eV": -3.76, "lower_mark_eV": -4.3, "upper_mark_eV": -2.9}, "Ga 4s": {"electrons_per_atom": 1.3, "centre_eV": -6.21, "lower_mark_eV": -6.8, "upper_mark_eV": -3.5}, "Ga 4p": {"electrons_per_atom": 2.6, "centre_eV": -1.76, "lower_mark_eV": -3.4, "upper_mark_eV": -0.6}}, "states_at_the_fermi_level_per_eV_per_atom": 0.69, "mean_states_per_eV_per_atom_in_ranges_from_the_fermi_level": {"−1.5 to 0 eV": 0.74, "−0.3 to 0 eV": 0.87, "0 to 0.3 eV": 0.71, "0 to 1.5 eV": 1.18}, "shares_at_the_fermi_level_percent": {"Y 4d": 75, "Ga 4p": 4, "Pd 4d": 3, "the rest": 17}, "states_at_the_fermi_level_per_eV_per_atom_of_its_element": {"Y 4d": 0.78, "Pd 4d": 0.1, "Ga 4s": 0.029, "Ga 4p": 0.26}}, "structure": {"cell": {"a": 9.435, "b": 9.789, "c": 10.222}, "sites": [["Y", "8l", 0, 0.3077, 0.2366], ["Y", "8m", 0.2, 0, 0.1693], ["Y", "8n", 0.2852, 0.3218, 0], ["Pd", "4g", 0, 0.1571, 0], ["Pd", "4i", 0, 0, 0.3659], ["Ga", "2b", 0, 0.5, 0.5], ["Ga", "2d", 0.5, 0, 0.5]], "relaxed_in": "r²SCAN", "starting_structure": "a calculated one from the Alexandria database"}, "ground_state": {"method": "r²SCAN", "program": "our DFT code", "energy_above_hull_meV_per_atom": 26, "magnetic_order": "none"}, "notes_on_the_results": {"notes": ["Within 1.5 eV of the Fermi level the density of states, per eV and atom and averaged over about 0.1 eV, is highest (1.69) at +1.20 eV. Within 1.5 eV of the Fermi level it is lowest (0.40) at −1.45 eV."]}, "run_times": {"this_property": ["Our DFT code, r²SCAN single point with density of states (18 atoms, 6×6×6 k-mesh, 10×10×10 k-mesh for the density of states): 1.9 min on 16 vCPUs (Intel Xeon)."]}}